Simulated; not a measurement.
{"formula": "CeFeCl6", "space_group": "C2/m", "property": "altermagnetism and spin splitting", "method": {"name": "r²SCAN+U+rVV10 (U = 2.5 eV on Fe)", "program": "dft", "known_error": "Its classing of a given order agreed with a second analysis for all 137 antiferromagnets in our tests, so it is as sure as the calculated order and structure."}, "notes": ["The remaining notes are on the crystal's structure and ground state.", "In our tests on five chlorides and bromides, the gap in r²SCAN with a U was up to 1.5 eV too narrow.", "r²SCAN+U+rVV10 can choose the wrong magnetic order, or give one to a crystal that really has none."], "structure": {"cell": {"a": 6.3, "b": 10.965, "c": 6.291, "beta": 107.92}, "sites": [["Ce", "2a", 0, 0, 0], ["Fe", "2d", 0, 0.5, 0.5], ["Cl", "4i", 0.255, 0, 0.7381], ["Cl", "8j", 0.233, 0.3391, 0.7393]], "relaxed_in": "r²SCAN+U+rVV10 (U = 2.5 eV on Fe)", "starting_structure": "a calculated one from the Alexandria database"}, "values": {"is_altermagnet": false, "largest_spin_moment_within_a_sphere_μB": 3.64}, "ground_state": {"method": "r²SCAN+U+rVV10", "program": "dft", "energy_above_hull_meV_per_atom": 75, "magnetic_order": "antiferromagnetic"}, "notes_on_the_results": {"notes": ["In the calculated order, spins are opposed in all of the Fe–Fe pairs at 6.30 Å and in half at 6.32 Å. The real crystal's pattern can be another.", "It isn't an altermagnet, since a translation takes one spin's atoms to the other's, which makes the two spins' bands the same at every k-point. None of the orders that were searched is one."]}}